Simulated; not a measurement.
{"formula": "Ir2AgZn9", "space_group": "P4/mmm", "property": "orbital make-up of the electronic states", "method": {"name": "r²SCAN, with Löwdin's projections of the states", "program": "our DFT code", "known_error": "In our tests on 61 crystals, our DFT code and VASP agreed within 0.05 eV on a centre and 1 point on a share nine times in ten, but another choice of orbitals often changes a share by 10 to 60% of itself, and typically moves a centre by 0.1 eV, or by 0.3 for an early metal's d and 0.7 for a metal's p."}, "notes": ["Our DFT code projects the states on free atoms' orbitals, made orthogonal by Löwdin's method, and our own script averages over energy, so counts and shares are approximate.", "A shell's centre is the mean energy of the middle 80% of its filled states, over all its element's atoms, and its marks are the means around their 10% and 90% points. Its count includes its share of the bonds, so a formally empty shell has one too.", "In our tests against measurement (in arXiv:1505.05245 and arXiv:2007.11150), r²SCAN put the d states of Zn and Cd 1.6 to 3.2 eV too high.", "Energies are from the Fermi level, and states are counted down to −12 eV, or −17 for Zn 3d. A shell may have gaps between its marks, so its centre is a mean and needn't be a level. Weight in a distant band can pull a mark far out, and the centre too.", "Densities of states are of both spins, and are converged to about 5%, except beside narrow peaks and in dips. Those at the Fermi level are averaged over about 0.1 eV, so beside a steep edge they take in its tail.", "These states are calculated without spin–orbit coupling, which would split Ir 5d."], "caution": "Some of these results are doubtful; see the notes after them.", "structure": {"cell": {"a": 3.83, "c": 11.438}, "sites": [["Ir", "2g", 0, 0, 0.3398], ["Ag", "1a", 0, 0, 0], ["Zn", "1c", 0.5, 0.5, 0], ["Zn", "2e", 0, 0.5, 0.5], ["Zn", "2h", 0.5, 0.5, 0.3362], ["Zn", "4i", 0, 0.5, 0.1765]], "relaxed_in": "r²SCAN", "starting_structure": "a calculated one from the Alexandria database"}, "values": {"filled_shells": {"Ir 5d": {"electrons_per_atom": 8.6, "centre_eV": -2.78, "lower_mark_eV": -5.7, "upper_mark_eV": -1.0}, "Ag 4d": {"electrons_per_atom": 9.9, "centre_eV": -5.72, "lower_mark_eV": -7.4, "upper_mark_eV": -4.8}, "Zn 3d": {"electrons_per_atom": 10.0, "centre_eV": -7.87, "lower_mark_eV": -8.5, "upper_mark_eV": -7.2}}, "states_at_the_fermi_level_per_eV_per_atom": 0.27, "mean_states_per_eV_per_atom_in_ranges_from_the_fermi_level": {"−1.5 to 0 eV": 0.39, "−0.3 to 0 eV": 0.26, "0 to 0.3 eV": 0.27, "0 to 1.5 eV": 0.26}, "shares_at_the_fermi_level_percent": {"Ir 5d": 29, "Zn 3d": 2, "Ag 4d": 1, "the rest": 68}, "states_at_the_fermi_level_per_eV_per_atom_of_its_element": {"Ir 5d": 0.47, "Ag 4d": 0.028, "Zn 3d": 0.008}}, "ground_state": {"method": "r²SCAN", "program": "our DFT code", "energy_above_hull_meV_per_atom": 51, "magnetic_order": "none"}, "notes_on_the_results": {"notes": ["Within 1.5 eV of the Fermi level the density of states, per eV and atom and averaged over about 0.1 eV, is highest (0.56) at the lower end of that range. Within 1.5 eV of the Fermi level it is lowest (0.22) at +1.25 eV.", "The rest of the states lies in shells that aren't named, such as most elements' outer s, or in no orbital, as between the atoms. At the Fermi level it is so large that the named shells are a poor description. Most metals' empty p shells aren't projected on, so their neighbours' counts and shares take in part of that weight."]}, "run_times": {"this_property": ["Our DFT code, r²SCAN single point with density of states (12 atoms, 243 k-points, 1,734-point k-mesh for the density of states): 17 s on 16 vCPUs (AMD EPYC)."]}}